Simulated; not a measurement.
{"formula": "Ba2ZnWO6", "space_group": "Fm-3m", "property": "relaxed structure and ground state", "method": {"name": "revPBE+D3", "program": "dft", "in_general": "The crystal is relaxed with density functional theory in a plane-wave PAW code, using revPBE+D3, with spin. That is revPBE, a GGA functional, with the D3(BJ) correction for dispersion forces. DFT starts from a learned potential's guess (PET-MAD or PET-OMat) where that lies near the starting structure, and from the starting structure too where the guess goes far. A few collinear magnetic orders are tried wherever a moment survives, and the relaxation keeps the starting symmetry unless such an order lowers it. All this is at 0 K, for perfectly ordered crystals, without zero-point energy, spin–orbit coupling or a Hubbard U."}, "structure": {"cell": {"a": 8.151}, "sites": [["Ba", "8c", 0.25, 0.25, 0.25], ["Zn", "4a", 0, 0, 0], ["W", "4b", 0.5, 0.5, 0.5], ["O", "24e", 0.2623, 0, 0]], "relaxed_in": "revPBE+D3", "starting_structure": "a calculated one from the Materials Project", "before_relaxation": {"space_group": "Fm-3m", "cell": {"a": 8.261}, "sites": [["Ba", "8c", 0.25, 0.25, 0.25], ["Zn", "4a", 0, 0, 0], ["W", "4b", 0.5, 0.5, 0.5], ["O", "24e", 0.2623, 0, 0]]}}, "values": {"volume_Å3_per_atom": 13.54, "density_g_per_cm3": 7.6, "formation_energy_eV_per_atom": -2.428, "band_gap_eV": 3.08, "least_direct_gap_eV": 3.17, "magnetic_order": "none"}, "notes_on_the_results": {"notes": ["Relaxed Ba₂ZnWO₆: space group Fm-3m, 10 atoms in the primitive cell, 13.54 Å³ per atom, 7.60 g/cm³", "Neighbours: Ba has 12 O at 2.88 Å [BaO₁₂ cuboctahedron]. Zn has 6 O at 2.14 Å [ZnO₆ octahedron]. W has 6 O at 1.94 Å [WO₆ octahedron]. O has 1 W at 1.94 Å, 1 Zn at 2.14 Å (W–O–Zn 180°) and 4 Ba at 2.88 Å. The shortest Ba–Zn distance is 3.53 Å and Ba–W 3.53 Å.", "Formation energy: −2.428 eV per atom, from bcc Ba (space group Im-3m), hcp Zn (space group P6_3/mmc), bcc W (space group Im-3m) and O₂ molecules.", "Magnetism: no moments survive from a start with parallel spins.", "Band gap (revPBE+D3): 3.08 eV, indirect, from a point near k = (0.44, 0.44, 0.05) to X. The least direct gap is 3.17 eV, at X. Here k is in the reciprocal axes of the conventional cell."]}, "run_times": {"this_calculation": ["revPBE+D3 single point, 2 runs (10 atoms): 4 s (4×4×4 k-mesh, spin-polarised) and 4 s (7×7×7 k-mesh) on 4 vCPUs (Intel Xeon).", "revPBE+D3 relaxation (10 atoms, 4×4×4 k-mesh, 4 steps): 16 s on 4 vCPUs (Intel Xeon).", "revPBE+D3 single point with band energies, 3 runs (10 atoms, 4×4×4 k-mesh): from 3 s (bands at 34 k-points) to 4 s (bands at 23 k-points) on 4 vCPUs, summing to 10 s.", "s-dftd3, D3 dispersion energies at several volumes (10 atoms): 1 s on 4 vCPUs (AMD EPYC).", "Together these used 2.3 vCPU-minutes."]}}